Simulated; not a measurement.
{"formula": "ZnInGaO4", "space_group": "R3m", "property": "point defect", "of": {"defect": "Sr on Zn's site"}, "method": {"name": "DD-RSH-CAM supercell at one k-point, with the atoms relaxed from where r²SCAN left them after a search in PBEsol, and corrected for its size", "program": "VASP 6.6.1, with our DFT code for the band gap and the permittivities, and pydefect 0.10.1 for the correction", "known_error": "This sort of defect wasn't checked systematically, but donors' levels deeper than 0.1 eV were 0.4 eV from measured ones on average, and anion vacancies' 0.2 eV; those tests had no relaxation in the hybrid. This method failed a later check on impurities of many sorts, though it would have passed without the cases in Ge. It missed 6 of 24 measured levels, and we allowed at most a fifth. With each missed one put at a band edge, it was off by 19% of the gap on average, and a guess of mid-gap by 28%. That leaves out 82 more, which it hadn't settled or hadn't been run for. Of the 17 in hosts other than Ge it missed 3, and was off by 14%, against that guess's 25%."}, "notes": ["Charges from +2 to −2 were calculated, in a supercell of 63 atoms whose images lie 9.9 Å apart. There, at one mean-value k-point, away from Γ, VASP relaxed 20 defect structures with PBEsol, and then, with r²SCAN, the best at each charge that the defect held. A relaxation stops, often at its first step in the second functional, once it is predicted to gain under 4 meV more in the first or 8 meV in the second, and that gain is counted. One that runs out of steps may have up to 50 meV left. The size correction (after Kumagai and Oba) uses a static permittivity of 9.4 to 13.0 by axis.", "An electron that might trap itself beside it wasn't sought. This Sr has no valence electron left to give once the defect's charge is 0, so at +2 the further holes are on the host's atoms. Only the nearest neighbours are listed, so longer bonds may be left out.", "The remaining notes are on the crystal's structure and ground state.", "The gap of an oxide of Zn, Cd, In or tetravalent Sn in r²SCAN is often half the real one."], "caution": "Some of these results are doubtful; see the notes after them.", "values": {"stable_charges": null, "transition_levels": null}, "structure": {"cell": {"a": 3.311, "c": 25.764}, "sites": [["Zn", "3a", 0, 0, 0], ["In", "3a", 0, 0, 0.2157], ["Ga", "3a", 0, 0, 0.4316], ["O", "3a", 0, 0, 0.0977], ["O", "3a", 0, 0, 0.3553], ["O", "3a", 0, 0, 0.5074], ["O", "3a", 0, 0, 0.9235]], "relaxed_in": "r²SCAN", "starting_structure": "a calculated one from the Materials Project"}, "ground_state": {"method": "r²SCAN", "program": "our DFT code", "energy_above_hull_meV_per_atom": 22, "magnetic_order": "none"}, "notes_on_the_results": {"notes": ["The defect's levels aren't settled, since the search for a trapped hole found only one that has at most a quarter of its orbital on any one atom, and whose depth this method can't give. Such a carrier can still be a small polaron that one atom shares with its neighbours. By r²SCAN or r²SCAN+rVV10, with the self-interaction taken out, most that we examined had over two thirds of their orbital on seven atoms. What follows is what came out all the same, and none of it is settled.", "VASP then relaxed the perfect cell and three of the defect's structures in DD-RSH-CAM, on the same lattice. The perfect cell's atoms moved by up to 0.02 Å, which gained 0.05 eV, and the defect's structures were given the same moves beforehand. The valence-band top is the perfect cell's highest level, moved by r²SCAN's step from its k-point to the true top. The gap of 4.47 eV is DD-RSH-CAM's by our DFT code on r²SCAN's structure, plus the 0.05 eV by which relaxing widened it at the cell's k-point. DD-RSH-CAM's share of exact exchange falls from 100% at short range to 24% at long range, which is the inverse of the crystal's electronic permittivity, and is half way between at 0.3 Å.", "As the Fermi level rises through the gap, the defect's charge goes from +2 to +1, then 0. (+2/+1) lies 0.69 eV above the valence-band top and 3.78 eV below the conduction-band bottom. (+1/0) lies 1.22 eV above the valence-band top and 3.25 eV below the conduction-band bottom.", "Counting from the valence-band top, the study from r²SCAN's energies, in HSE06's gap of 3.0 eV, has no level in the gap.", "At a charge of 0, it has 5 O at 2.25 to 2.52 Å, where Zn had 5 O at 1.99 to 2.52 Å. At a charge of +1, with one unpaired electron and 75% of the atoms' spin on one O, it has 5 O at 2.26 to 2.51 Å, where Zn had 5 O at 1.99 to 2.52 Å. At a charge of +2, it has 5 O at 2.23 to 2.69 Å, where Zn had 5 O at 1.99 to 2.52 Å, and lies 0.9 Å off the site, and 2 O atoms have moved 1.0 Å off their sites, and two O have formed a bond of 1.45 Å.", "The defect's own relaxation in DD-RSH-CAM gained 0.21 eV at +2, 0.56 eV at +1 and 0.04 eV at 0. At a charge of +1 the hybrid started from a structure that may spread the hole too far in so polar a crystal, so its level may be deeper.", "At a charge of +1 the defect can capture an electron from the conduction-band bottom, which frees 3.25 eV. Its luminescence isn't settled, since its levels aren't, so these numbers are only for information. The atoms then move, by 3.1 amu^½ Å in mass-weighted distance, and give 1.02 eV to phonons, so the emission peaks at 2.23 eV. Of that relaxation, 0.08 eV is the correction for the cell's size, mostly for the ions' polarisation beyond it. The motion and its forces are only those within the cell. By the forces that set off that motion, the phonons' mean energy is 47 meV, and so the Huang–Rhys factor is 22. That makes the band 0.51 eV wide at half its height in the cold, and 0.61 eV at 300 K. The two states' parabolas cross 1.2 eV up, which is the classical barrier to capture without light. Any error in DD-RSH-CAM's gap passes into these energies.", "No functional gave this defect settled charges or levels, so there are none to compare.", "Across a series of dopants on Zn's site in this crystal, r²SCAN, HSE06 and DD-RSH-CAM mostly agree on the trend of the levels that all three give as values. Among 15 dopants, 74 pairs of those levels have the same charges and lie at least 5% of the gap apart in some functional, and all three put 62 of these pairs in the same order. That leaves out any level that one of them doesn't settle, on which they may agree less. On whether a dopant can turn positive, negative, both or neither anywhere in the gap, they agree for 13 of the 15 whose stable charges all three give."]}, "run_times": {"this_property": ["Our DFT code, r²SCAN DFPT permittivity and Born charges with their ground state (7 atoms, 256 k-points, further k-points of its own for the field's response): 12 s on 16 vCPUs (AMD EPYC).", "Our DFT code, RPA@r²SCAN dielectric matrix at one q-point with its ground state (7 atoms, 16 k-points, 732 empty bands, 150 eV screening cutoff): 9 s on 4 vCPUs (AMD EPYC).", "Our DFT code, DD-RSH-CAM single point (7 atoms, 121 k-points): 15 s on 16 vCPUs (AMD EPYC).", "Our DFT code, DD-RSH-CAM's screened stand-in single point with band energies (7 atoms, 121 k-points, bands at 3 k-points): 36 s on 16 vCPUs (AMD EPYC).", "Our DFT code, r²SCAN single point (7 atoms, 121 k-points): 4 s on 4 vCPUs (AMD EPYC).", "Our DFT code, HSE06 single point with band energies (7 atoms, 121 k-points, bands at 3 k-points): 31 s on 16 vCPUs (AMD EPYC).", "Our DFT code, r²SCAN single point with band energies (7 atoms, 432 k-points, bands at 4 k-points): 5 s on 4 vCPUs (AMD EPYC).", "Our DFT code, r²SCAN DFPT Γ-point phonons, permittivity and Born charges with their ground state (7 atoms, 256 k-points, further k-points of its own for the field's response): 15 s on 16 vCPUs (AMD EPYC).", "pydefect, finite-size charge corrections, 27 runs: 1 to 5 s each on 4 vCPUs, summing to 72 s.", "Its runs, timed or not, include those on the perfect crystal, and the semilocal search for the defect's structures."]}}